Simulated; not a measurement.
{"formula": "Mg2Ag8Ga", "space_group": "C2/m", "property": "orbital make-up of the electronic states", "method": {"name": "r²SCAN, with Löwdin's projections of the states", "program": "our DFT code", "known_error": "In our tests on 61 crystals, our DFT code and VASP agreed within 0.05 eV on a centre and 1 point on a share nine times in ten, but another choice of orbitals often changes a share by 10 to 60% of itself, and typically moves a centre by 0.1 eV, or by 0.3 for an early metal's d and 0.7 for a metal's p."}, "notes": ["Our DFT code projects the states on free atoms' orbitals, made orthogonal by Löwdin's method, and our own script averages over energy, so counts and shares are approximate.", "A shell's centre is the mean energy of the middle 80% of its filled states, over all its element's atoms, and its marks are the means around their 10% and 90% points. Its count includes its share of the bonds, so a formally empty shell has one too.", "Energies are from the Fermi level, and states are counted down to −12 eV, or −17 for Ga 4s and Ga 4p. A shell may have gaps between its marks, so its centre is a mean and needn't be a level. Weight in a distant band can pull a mark far out, and the centre too.", "Densities of states are of both spins, and are converged to about 5%, except beside narrow peaks and in dips. Those at the Fermi level are averaged over about 0.1 eV, so beside a steep edge they take in its tail."], "caution": "Some of these results are doubtful; see the notes after them.", "structure": {"cell": {"a": 14.63, "b": 4.171, "c": 6.518, "beta": 106.61}, "sites": [["Mg", "4i", 0.2785, 0, 0.3525], ["Ag", "4i", 0.0923, 0, 0.445], ["Ag", "4i", 0.1777, 0, 0.9072], ["Ag", "4i", 0.3607, 0, 0.8183], ["Ag", "4i", 0.4582, 0, 0.273], ["Ga", "2a", 0, 0, 0]], "relaxed_in": "r²SCAN", "starting_structure": "a calculated one from the Alexandria database"}, "values": {"filled_shells": {"Ag 4d": {"electrons_per_atom": 9.9, "centre_eV": -5.1, "lower_mark_eV": -6.3, "upper_mark_eV": -3.9}, "Ga 4s": {"electrons_per_atom": 1.6, "centre_eV": -6.23, "lower_mark_eV": -8.7, "upper_mark_eV": -1.3}, "Ga 4p": {"electrons_per_atom": 2.7, "centre_eV": -3.24, "lower_mark_eV": -6.5, "upper_mark_eV": -0.5}}, "states_at_the_fermi_level_per_eV_per_atom": 0.27, "mean_states_per_eV_per_atom_in_ranges_from_the_fermi_level": {"−1.5 to 0 eV": 0.28, "−0.3 to 0 eV": 0.27, "0 to 0.3 eV": 0.26, "0 to 1.5 eV": 0.26}, "shares_at_the_fermi_level_percent": {"Ga 4p": 20, "Ag 4d": 10, "Ga 4s": 3, "the rest": 67}, "states_at_the_fermi_level_per_eV_per_atom_of_its_element": {"Ag 4d": 0.038, "Ga 4s": 0.083, "Ga 4p": 0.6}}, "ground_state": {"method": "r²SCAN", "program": "our DFT code", "energy_above_hull_meV_per_atom": 20, "magnetic_order": "none"}, "notes_on_the_results": {"notes": ["Within 1.5 eV of the Fermi level the density of states, per eV and atom and averaged over about 0.1 eV, is highest (0.30) at −1.25 eV. Within 1.5 eV of the Fermi level it is lowest (0.23) at +1.40 eV.", "The rest of the states lies in shells that aren't named, such as most elements' outer s, or in no orbital, as between the atoms. At the Fermi level it is so large that the named shells are a poor description. Most metals' empty p shells aren't projected on, so their neighbours' counts and shares take in part of that weight."]}, "run_times": {"this_property": ["Our DFT code, r²SCAN single point with density of states (11 atoms, 486 k-points, 3,179-point k-mesh for the density of states): 81 s on 16 vCPUs (AMD EPYC)."]}}